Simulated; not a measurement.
{"formula": "ZrRhSn", "space_group": "P-62m", "property": "surface energy and work function", "of": {"face": "(1 1 -2 1)", "terminations": ["half a plane of Rh, with 2 Rh at 1.30 Å beneath it as cut", "half a plane of Rh, with Sn at 0.09 Å beneath it as cut"]}, "method": {"name": "r²SCAN on a slab", "program": "dft", "known_error": "In our r²SCAN tests, work functions were 0.2 eV too low on average and up to 0.7 (37 faces of 16 crystals), and five elements' mean surface energies within 21% of measurement; compounds' are untested."}, "notes": ["The surface stress is rough: in our test on one face of a metal, it went from 0.8 to 1.9 N/m with the mesh and the thickness.", "The cut leaves half of one plane on each side, and a face that ends in a whole plane can have very different values.", "The cut breaks 13.6 Zr–Sn (3.07 to 3.16 Å), 11.4 Zr–Rh (2.90 to 2.92 Å), 9.1 Rh–Sn (2.68 to 2.72 Å) and 4.5 Zr–Zr (3.67 Å) bonds per nm², for the two new faces together.", "The slab's two sides differ, so its energy and stress are their means, and any pair of numbers is in the order of the terminations.", "The slab is bare and stoichiometric. A learned potential (PET-OMat) chose its cut and starting positions, from which r²SCAN relaxed it, with its middle held. A reconstruction may have been missed, and no other thickness was tried.", "The values leave out spin–orbit coupling.", "The remaining notes are on the crystal's structure and ground state.", "A real form can lie above another if it is made at high pressure or temperature. DFT can also misrank two forms, as r²SCAN puts rutile above anatase, and hcp Co above bcc."], "values": {"mean_surface_energy_J_per_m2": 1.44, "work_function_eV": [3.98, 4.39], "mean_tensile_surface_stress_averaged_over_directions_N_per_m": 1.8, "outer_atoms_move_out_from_slab_middle_A": [{"Rh": -0.27}, {"Rh": -0.3}]}, "structure": {"cell": {"a": 7.336, "c": 3.672}, "sites": [["Zr", "3f", 0.3976, 0, 0], ["Rh", "1a", 0, 0, 0], ["Rh", "2d", "1/3", "2/3", 0.5], ["Sn", "3g", 0.733, 0, 0.5]], "relaxed_in": "r²SCAN", "starting_structure": "a calculated one from the Materials Project", "slab": {"atoms": 90, "thickness_A": 13.0, "surface_cell": {"a": 8.2, "b": 16.41, "gamma": 78.5}}}, "ground_state": {"method": "r²SCAN", "program": "dft", "energy_above_hull_meV_per_atom": 13, "magnetic_order": "none"}, "notes_on_the_results": {"notes": ["Another cut of this face gives 1.34 J/m², as the mean of its two sides.", "The remaining notes are on the crystal's structure and ground state.", "The crystal lies 13 meV per atom above another structure of this formula, one from the Materials Project in space group P-62c."]}, "run_times": {"this_property": ["The learned potential PET-OMat, first guess at the structure, which DFT may not use (9 atoms): 9 s on 4 vCPUs (Intel Xeon).", "The learned potential PET-OMat, screening and relaxations of candidate slabs, 3 runs (at most 112 atoms): from 36 s (1 face) to 2.9 min (10 faces) on 16 vCPUs, summing to 4.5 min.", "r²SCAN relaxation in a fixed cell, 4 runs (cell with vacuum): from 27 s (27 atoms, 25 k-points, 5 steps) to 8.2 min (90 atoms, 15 k-points, 7 steps) on 16 vCPUs (Intel Xeon), summing to 11 min.", "r²SCAN single point, 5 runs: from 26 s (18 atoms, 120 k-points, cell with vacuum) to 6.5 min (90 atoms, 28 k-points, cell with vacuum) on 16 vCPUs (Intel Xeon), summing to 13 min.", "r²SCAN single point, 3 runs (9 atoms): from 41 s (1,152 k-points) to 2.4 min (1,320 k-points) on 4 vCPUs (Intel Xeon), summing to 5.4 min.", "Together these used 8.2 vCPU-hours.", "These runs were for 4 cuts of its faces together."]}}